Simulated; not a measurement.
{"formula": "PdSeS", "space_group": "C2/m", "property": "optical response and colour of a metal", "method": {"name": "r²SCAN", "program": "dft", "known_error": "In our tests on 21 metals, its reflectance near 633 nm missed the measured one by 4 percentage points in the median, but by 19 to 28 in copper, TiN and AuAl₂, and in an earlier test by 38 in VN."}, "notes": ["The spectrum is that of independent particles, without local fields or spin–orbit coupling. The free electrons' damping isn't calculated, but taken as 0.1 eV. The transitions between bands are smeared by 0.1 eV, and their lifetimes, which would smooth peaks and dips, are left out.", "A reflectance is a flat surface's at normal incidence, and the colour is that of its mirror reflection in daylight. They and ε are means over polarisations. The film is free-standing and has that mean ε, and the sunlight is AM1.5G. The sphere is far smaller than the wavelength, and a value for a range is a mean over photon energy.", "Local fields would change ε most for light polarised perpendicular to its layers."], "caution": "The crystal's structure or ground state is in some doubt; see the notes after the results.", "structure": {"cell": {"a": 7.747, "b": 3.562, "c": 9.014, "beta": 97.58}, "sites": [["Pd", "4i", 0.0026, 0, 0.261], ["Se", "4i", 0.3891, 0, 0.8911], ["S", "4i", 0.4083, 0, 0.4039]], "relaxed_in": "r²SCAN", "starting_structure": "a calculated one from the Alexandria database"}, "values": {"unscreened_plasma_energy_of_free_electrons_eV": null, "polarisation_of_plasmon_and_onset": "none, as they are those of the mean ε", "lowest_plasmon_eV": null, "interband_onset_eV": 0.76, "reflectance_percent": {"450 nm": 40, "550 nm": 44, "633 nm": 45, "650 nm": 46}, "permittivity_at_633_nm": {"ε1": 6.9, "ε2": 16}, "interband_ε2": {"0.5 eV": 0.35, "0.75 eV": 0.92, "1 eV": 7.3, "1.25 eV": 16, "1.5 eV": 18, "2 eV": 16, "3 eV": 13, "5 eV": 5.0}, "colour_CIELAB": {"L*": 72, "a*": -1, "b*": 4, "C*": 4}, "sunlight_absorbed_by_an_opaque_piece_percent": 55, "daylight_through_a_10_nm_film_percent": 30, "width_of_hyperbolic_range_eV": 0.0, "absorption_of_a_small_sphere_in_water_um2_per_um3": {"400 to 700 nm": 14, "700 to 1350 nm": 3.0}, "mean_interband_ε2_from_800_to_2500_nm": 8.9}, "ground_state": {"method": "r²SCAN", "program": "dft", "energy_above_hull_meV_per_atom": 49, "magnetic_order": "none"}, "notes_on_the_results": {"notes": ["In this method it is a semimetal, whose few free carriers depend on how the Fermi level is smeared. Their plasma energy comes out about 0.7 eV (0.9 at 40° from c, 0.6 along b and 0.5 at 33° from a), which is too rough to count as a value, and the plasmon gets none either.", "Up to 8 eV, the mean ε₂ of the transitions between bands has a local peak of 21 at 1.7 eV. It first reaches 1 at 0.76 eV.", "At 633 nm, by axis, ε is 0.25 + 21i at 32° from c, 4.9 + 12i along b and 16 + 17i at 40° from a. Depending on the polarisation, the reflectance runs from 39 to 53%, a contrast of 14 points.", "Between 0.5 and 5 eV, a small sphere of it in water absorbs with its most prominent peak at 4.92 eV, where its cross-section for each volume is 64 μm² per μm³ and ε is −0.75 + 3.8i for the polarisation that absorbs most. The sphere's plasmon needs ε₁ near −3.5 and a small ε₂.", "From 3.15 eV to 5.65 eV, ε₁ is negative for one polarisation and positive for another, and that is the widest of several such stretches. But to count as hyperbolic it has to be larger in size than ε₂ in both, and no such range is 0.05 eV wide. Within that stretch it comes nearest at 4.40 eV, where ε is −2.0 + 5.7i along b and 2.6 + 5.1i at 9° from a.", "The remaining notes are on the crystal's structure and ground state.", "Another structure of this formula, one from the Materials Project in space group P2_12_12_1, lies 40 meV per atom below the crystal.", "The ground state's bands, in r²SCAN, touch or overlap only slightly, and that functional can close a real gap."]}, "run_times": {"this_property": ["r²SCAN single point with independent-particle optics (6 atoms, 540 k-points, 87 bands, k·p interpolation between the k-points): 90 s on 4 vCPUs (Intel Xeon)."]}}